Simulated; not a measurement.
{"formula": "UPtGe", "space_group": "Imm2", "property": "surface energy and work function", "of": {"face": "(1 0 1)", "terminations": ["2 Ge, with 2 Pt at 1.25 Å beneath it as cut", "U, with U at 0.22 Å and 2 Pt at 1.37 Å beneath it as cut"]}, "method": {"name": "r²SCAN on a slab", "program": "dft", "known_error": "In our r²SCAN tests on four faces of Fe and Ni, work functions were 0.25 to 1.0 eV too low, and Fe's mean surface energy matched measurement; other magnets' are untested."}, "notes": ["The slab was started in the crystal's magnetic order, and no other was tried at the face.", "Its f electrons can settle in other orbitals than the crystal's, which isn't checked directly. In our tests that moved a metal's surface energy by about 0.1 J/m², and made an oxide's far too high.", "The surface stress is rough: in our test on one face of a metal, it went from 0.8 to 1.9 N/m with the mesh and the thickness.", "The moments are sizes, for each element's outermost atoms, however deep those lie. Each is within a sphere whose radius is about 0.4 of its atom's shortest bond, so a change in that bond at the face changes the value by that alone.", "The cut breaks 25.2 U–Ge (3.04 to 3.19 Å), 12.6 U–Pt (3.07 to 3.19 Å) and 6.3 Pt–Ge (2.54 Å) bonds per nm², for the two new faces together.", "The slab's two sides differ, so its energy and stress are their means, and any pair of numbers is in the order of the terminations.", "The slab is bare and stoichiometric. A learned potential (PET-OMat) chose its cut and starting positions, from which r²SCAN relaxed it, with its middle held. A reconstruction may have been missed, and no other thickness was tried.", "The values leave out spin–orbit coupling.", "The remaining notes are on the crystal's structure and ground state.", "A partly filled 5f shell has several states in r²SCAN, and a calculation can end in one that is up to 0.1 eV per atom above the lowest, with another gap and another ranking of the magnetic orders. In our tests, r²SCAN's volumes for metals with moments on uranium ran from 4% too small to 7% too large.", "DFT can miss strong correlation in the 5f bands of uranium, so the real states at the Fermi level may be quite different.", "r²SCAN can give a metal moments that are too large, or that the real one lacks, and can choose the wrong order."], "caution": "Some of these results are doubtful; see the notes after them.", "structure": {"cell": {"a": 4.375, "b": 7.252, "c": 7.582}, "sites": [["U", "2a", 0, 0, 0], ["U", "2b", 0, 0.5, 0.0559], ["Pt", "4d", 0, 0.2144, 0.3599], ["Ge", "4d", 0, 0.2848, 0.6892]], "relaxed_in": "r²SCAN", "starting_structure": "a measured one from the Crystallography Open Database", "slab": {"atoms": 24, "thickness_A": 15.2, "surface_cell": {"a": 5.68, "b": 5.68, "gamma": 100.6}}}, "values": {"mean_surface_energy_J_per_m2": 1.68, "work_function_eV": [5.07, 2.86], "mean_tensile_surface_stress_averaged_over_directions_N_per_m": 1.1, "outer_atoms_move_out_from_slab_middle_A": [{"Ge": -0.12}, {"U": -0.3}], "moment_within_spheres_of_topmost_atoms_μB": [{"U": 2.21}, {"U": 2.4}], "their_moment_within_spheres_in_the_crystal_μB": [{"U": 2.26}, {"U": 2.34}]}, "ground_state": {"method": "r²SCAN", "program": "dft", "energy_above_hull_meV_per_atom": 0, "magnetic_order": "antiferromagnetic"}, "notes_on_the_results": {"notes": ["Those differ slightly, which adds to the error of any difference between the runs, and can by itself fail a check.", "Another cut of this face gives 1.62 J/m², as the mean of its two sides.", "The remaining notes are on the crystal's structure and ground state.", "The ground state's moments on uranium are the spins alone, without the orbital moments that spin–orbit coupling brings. The real moments on uranium, and their order, may be quite different, and in many such metals they vanish."]}, "run_times": {"this_property": ["The learned potential PET-OMat, first guess at the structure, which DFT may not use (12 atoms): 9 s on 4 vCPUs (AMD EPYC).", "The learned potential PET-OMat, screening and relaxations of candidate slabs, 3 runs (at most 96 atoms): from 49 s (1 face) to 3.2 min (12 faces) on 16 vCPUs (AMD EPYC), summing to 5.0 min.", "r²SCAN relaxation in a fixed cell, 2 runs (24 atoms, 35 k-points, spin-polarised, cell with vacuum): 3.9 min (5 steps) and 7.1 min (7 steps) on 16 vCPUs (Intel Xeon).", "r²SCAN single point, 6 runs (spin-polarised): from 1.8 min (12 atoms, 900 k-points) to 10 min (24 atoms, 70 k-points, cell with vacuum) on 16 vCPUs (Intel Xeon), summing to 32 min.", "r²SCAN relaxation in a fixed cell, 3 runs (spin-polarised, cell with vacuum): from 37 min (36 atoms, 25 k-points, 5 steps) to 4.6 h (48 atoms, 25 k-points, 11 steps) on 16 vCPUs (Intel Xeon), summing to 6.2 h.", "r²SCAN relaxation in a fixed cell (36 atoms, 25 k-points, spin-polarised, cell with vacuum, 5 steps): 99 min on 32 vCPUs (Intel Xeon).", "r²SCAN single point (36 atoms, 56 k-points, spin-polarised, cell with vacuum): 48 min on 16 vCPUs (Intel Xeon).", "r²SCAN single point, 3 runs (spin-polarised, cell with vacuum): from 66 min (24 atoms, 100 k-points) to 2.5 h (36 atoms, 56 k-points) on 32 vCPUs (Intel Xeon), summing to 5.0 h.", "r²SCAN relaxation in a fixed cell, with its SCF unconverged (36 atoms, 25 k-points, spin-polarised, cell with vacuum): 27 min on 16 vCPUs (Intel Xeon).", "r²SCAN single point, with its SCF unconverged, 2 runs (spin-polarised, cell with vacuum): 41 min (24 atoms, 100 k-points) and 65 min (36 atoms, 56 k-points) on 16 vCPUs (Intel Xeon).", "Together these used 374 vCPU-hours.", "These runs were for 6 cuts of its faces together."]}}